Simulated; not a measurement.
{"formula": "C15H11NO2S6", "space_group": "P-1", "property": "refractive index and optical absorption", "method": {"name": "r²SCAN+rVV10 by independent particles, moved to HSE06's gap, without excitons, local fields, phonons or spin–orbit coupling", "program": "dft", "known_error": "In our tests on three crystals of molecules or rare-gas atoms the refractive index was 6 to 9% too high, partly because their relaxed cells are denser than the measured ones."}, "notes": ["Local fields, which are strong in a molecule or a molecular ion, would lower the index most along its bonds, and can halve the birefringence, though they hardly changed a carbonate's.", "The onsets rest on HSE06's gap, which is too narrow in such crystals, and leave out excitons, which lower a real edge and so take back much of that error, or reverse it. In our two tests, that gap lay 0.3 and 0.4 eV above the measured edge of absorption.", "Coordinates of k are in the reciprocal axes of the conventional cell."], "caution": "The crystal's structure or ground state is in some doubt; see the notes after the results.", "values": {"refractive_index_at_long_wavelengths": 1.96, "electronic_permittivity": 3.86, "refractive_index_at_589_nm": 2.07, "refractive_index_at_589_nm_by_polarisation": {"at 52° from a": 1.8, "at 41° from a": 2.07, "at 29° from c": 2.3}, "birefringence_at_long_wavelengths": 0.402, "birefringence_at_589_nm": 0.502, "abbe_number": null, "onset_of_direct_absorption_at_1_per_μm_eV": 2.6, "onset_above_band_gap_eV": 0.05, "onset_of_direct_absorption_at_10_per_μm_eV": 3.21, "direct_absorption_at_589_nm_per_μm": 0, "efficiency_of_an_ideal_solar_cell_0.5_μm_thick_by_direct_absorption_percent": 9.9}, "structure": {"cell": {"a": 8.15, "b": 10.377, "c": 11.445, "alpha": 63.5, "beta": 87.96, "gamma": 72.67}, "sites": [["C", "2i", 0.0093, 0.1732, 0.0608], ["C", "2i", 0.1097, 0.3172, 0.1902], ["C", "2i", 0.1203, 0.2051, 0.7897], ["C", "2i", 0.1475, 0.1506, 0.6973], ["C", "2i", 0.19, 0.1658, 0.0194], ["C", "2i", 0.2161, 0.1162, 0.9132], ["C", "2i", 0.2118, 0.3707, 0.0968], ["C", "2i", 0.2323, 0.8871, 0.4929], ["C", "2i", 0.2702, 0.4433, 0.2744], ["C", "2i", 0.2729, 0.6801, 0.4556], ["C", "2i", 0.3025, 0.5256, 0.3302], ["C", "2i", 0.3346, 0.9768, 0.9367], ["C", "2i", 0.3514, 0.9322, 0.8381], ["C", "2i", 0.3599, 0.7404, 0.3537], ["C", "2i", 0.4014, 0.8951, 0.4362], ["H", "2i", -0.0027, 0.0591, 0.1036], ["H", "2i", 0.0265, 0.3153, 0.7646], ["H", "2i", 0.0885, 0.7522, 0.0239], ["H", "2i", 0.0743, 0.2182, 0.6006], ["H", "2i", 0.1234, 0.9658, 0.4169], ["H", "2i", 0.2242, 0.9129, 0.5758], ["H", "2i", 0.2875, 0.0874, 0.1038], ["H", "2i", 0.4116, 0.9024, 0.0311], ["H", "2i", 0.4103, 1.0092, 0.3987], ["H", "2i", 0.4415, 0.8228, 0.8554], ["H", "2i", 0.5114, 0.8137, 0.5101], ["O", "2i", 0.2204, 0.7355, 0.5425], ["O", "2i", 0.4132, 0.8622, 0.3256], ["N", "2i", 0.2602, 0.0165, 0.7196], ["S", "2i", 0.0469, 0.7639, 0.8127], ["S", "2i", 0.1417, 0.3242, 0.3384], ["S", "2i", 0.2284, 0.5151, 0.4788], ["S", "2i", 0.224, 0.3522, 0.953], ["S", "2i", 0.3633, 0.4409, 0.135], ["S", "2i", 0.4289, 0.645, 0.2589]], "relaxed_in": "r²SCAN+rVV10", "starting_structure": "a measured one from the Crystallography Open Database"}, "ground_state": {"method": "r²SCAN+rVV10", "program": "dft", "energy_above_hull_meV_per_atom": 306, "magnetic_order": "none"}, "notes_on_the_results": {"notes": ["Every transition is moved up by 0.81 eV, which makes the least direct gap 2.58 eV, as in HSE06. The band gap in HSE06 is 2.55 eV, and without phonons nothing is absorbed between the two.", "The transition across r²SCAN+rVV10's least direct gap, at a point near k = (−0.24, 0.51, 0.31), is weak: its Kane energy 2|p|²/m is 0.01 eV, as a mean over polarisations. The first transition at that point whose mean Kane energy is 1 eV or more lies 3.02 eV higher.", "Some polarisation reaches 1 per μm at 2.58 eV, and at 2.75 eV all of them do, a spread of 0.17 eV. The first polarisation lies at 31° from a and the last at 44° from a, 70° apart.", "Up to 10 eV, the mean ε₂, smoothed by 0.1 eV, has peaks of 2.4 at 3.4 eV, 1.0 at 4.4 eV and 4.8 at 5.7 eV.", "The mean index rises by 0.1471 from 656 to 486 nm, for an Abbe number of 7.3, which doesn't count, since the crystal absorbs at or near those wavelengths.", "Sunlight (AM1.5G) offers 5.6 mA/cm² above the band gap of 2.55 eV, of which a film 500 nm thick on a mirror, with no reflection at its front, absorbs 4.8. With only the radiative loss of a perfect absorber with that gap, a film's efficiency would be 9.9%.", "The remaining notes are on the crystal's structure and ground state.", "Its volume ends 6% smaller than in the measured structure from which it began. The calculation leaves out thermal and zero-point expansion.", "In our tests on crystals of molecules, so narrow a gap in r²SCAN+rVV10 was typically 25 to 40% narrower than HSE06's, which may itself be too narrow."]}, "run_times": {"this_property": ["HSE06 single point with band energies (70 atoms, 12 k-points, bands at 9 k-points): 67 s on 32 vCPUs (Intel Xeon).", "r²SCAN+rVV10 single point with independent-particle optics (70 atoms, 24 k-points, 310 bands, k·p interpolation between the k-points): 2.0 min on 16 vCPUs (Intel Xeon).", "r²SCAN+rVV10 single point with independent-particle optics (70 atoms, 24 k-points, 1 k-point for the optics, 94 empty bands): 65 s on 16 vCPUs (Intel Xeon).", "Together these used 86 vCPU-minutes."]}}